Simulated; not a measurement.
{"formula": "Sr3AgGa", "space_group": "Cmcm", "property": "relaxed structure and formation energy", "method": {"name": "r²SCAN+rVV10", "program": "dft", "known_error": "On layered crystals in our tests, it missed measured formation enthalpies by 0.08 eV per atom and volumes by 1.9% on average. Its competing phases and elements may have used any of our builds. Put on one zero, their energies agreed within 0.13 meV per atom in nine of ten, but about one magnetic run in fifty ended in another state."}, "notes": ["A learned potential took the relaxation's first steps, and DFT finished it. No distortion of lower symmetry was looked for, except any that an order of spins or orbitals brings, so the crystal may be unstable against one.", "The hull is built from a list of measured and predicted phases of these elements, in the same method. Most of those were relaxed by a learned potential and then loosely by DFT, which in a few left the potential's cell as it was.", "In our tests the cohesive energies of 22 transition metals missed by 0.4 eV per atom on average, and a compound carries its elements' errors in proportion.", "The states at the Fermi level are averaged over about 0.1 eV.", "A label such as Sr1 counts that element's sites, in the structure's order.", "Our list of phases has no other structure of this formula, so none was compared."], "caution": "Some of these results are doubtful; see the notes after them.", "values": {"formation_energy_eV_per_atom": -0.259, "energy_above_hull_meV_per_atom": 54, "cohesive_energy_eV_per_atom": 2.67, "band_gap_eV": 0.0, "states_at_fermi_level_per_eV_per_atom": 0.71, "unenhanced_sommerfeld_coefficient_mJ_per_K2_per_mol_of_atoms": 1.68, "density_g_per_cm3": 4.35, "volume_Å3_per_atom": 33.64, "magnetic_order": "none", "dimensions_of_bonding": 2, "is_polar": false, "nearest_neighbours_Å": {"Sr–Ga": 3.26, "Sr–Ag": 3.31}, "neighbours": {"Sr1": "2 Ga at 3.29 Å, 2 Ag at 3.34 Å and 5 Sr (1 at 3.76 and 4 at 3.91 Å)", "Sr2": "4 Ag (2 at 3.35 and 2 at 3.37 Å), 4 Ga (2 at 3.40 and 2 at 3.42 Å) and 6 Sr (1 at 3.75, 1 at 3.76 and 4 at 3.91 Å)", "Sr3": "2 Ga at 3.26 Å, 2 Ag at 3.31 Å and 5 Sr (1 at 3.75 and 4 at 3.91 Å)", "Ag": "8 Sr at 3.31 to 3.37 Å [cube]", "Ga": "8 Sr at 3.26 to 3.42 Å"}, "shortest_distances_of_other_pairs_Å": {"Ag–Ga": 3.91}, "lowest_mixture_of_other_formulas": [{"formula": "Sr3Ag2", "space_group": "R-3", "share_of_atoms": 0.5, "formation_energy_eV_per_atom": -0.211, "structure_is_from": "the Materials Project"}, {"formula": "Sr8Ga7", "space_group": "P2_13", "share_of_atoms": 0.429, "formation_energy_eV_per_atom": -0.483, "structure_is_from": "the Materials Project"}, {"formula": "Sr", "share_of_atoms": 0.071}], "energy_above_that_mixture_meV_per_atom": 54}, "structure": {"cell": {"a": 5.536, "b": 21.966, "c": 5.532}, "sites": [["Sr", "4c", 0, 0.0779, 0.25], ["Sr", "4c", 0, 0.2491, 0.25], ["Sr", "4c", 0, 0.4197, 0.25], ["Ag", "4c", 0, 0.6629, 0.25], ["Ga", "4c", 0, 0.841, 0.25]], "relaxed_in": "r²SCAN+rVV10", "before_relaxation": {"source": "a calculated one from the Alexandria database", "space_group": "Cmcm", "cell": {"a": 5.608, "b": 21.998, "c": 5.602}, "sites": [["Sr", "4c", 0, 0.0761, 0.25], ["Sr", "4c", 0, 0.2493, 0.25], ["Sr", "4c", 0, 0.4218, 0.25], ["Ag", "4c", 0, 0.6614, 0.25], ["Ga", "4c", 0, 0.8427, 0.25]]}}, "notes_on_the_results": {"notes": ["The strongest bonds, judged by their lengths, form layers, and the shortest contact between those is Sr–Sr at 4.40 Å.", "The formation energy is relative to fcc Sr (ferromagnetic in r²SCAN+rVV10, unlike the real metal; the moments lower that metal by about 8 meV per Sr atom), fcc Ag and α-Ga.", "No lower state came from starting with parallel or opposed spins. The first, coarse run had moments, which died in the relaxation.", "The Sr–Sr contact of 4.40 Å isn't counted as a bond, but is at most 5% longer than the bonds in Sr metal, so the crystal's bonding may well be three-dimensional after all."]}, "run_times": {"relaxation_and_ground_state": ["The learned potential PET-MAD, first guess at the structure, which DFT may not use (10 atoms): 9 s on 4 vCPUs (Intel Xeon).", "r²SCAN+rVV10 single point, 4 runs (10 atoms): from 13 s (100 k-points, light settings) to 33 s (32 k-points, spin-polarised) on 4 vCPUs (AMD EPYC), summing to 76 s.", "r²SCAN+rVV10 single point, 7 runs (spin-polarised, light settings): from 9 s (10 atoms, 100 k-points) to 83 s (20 atoms, 70 k-points) on 16 vCPUs (AMD EPYC), summing to 3.3 min.", "r²SCAN+rVV10 relaxation, 3 runs (10 atoms): from 16 s (270 k-points, 4 steps) to 33 s (128 k-points, spin-polarised, 6 steps) on 16 vCPUs (AMD EPYC), summing to 82 s.", "r²SCAN+rVV10 single point with band energies (10 atoms, 128 k-points, bands at 116 k-points): 15 s on 16 vCPUs (AMD EPYC).", "Together these used 84 vCPU-minutes."]}}